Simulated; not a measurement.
{"material": "amorphous Ge₁₈P₇Te₇₅", "nominal_atomic_percent": {"Ge": 18.0, "P": 7.0, "Te": 75.0}, "how_its_cells_were_made": "A learned potential (a NEP) cooled 6 melts of about 100 atoms (starting temperature 1200 K) at 0.7 K/ps, under 0.3 GPa, and another, PET-MAD, annealed them. VASP, in r²SCAN+rVV10 without spin, then relaxed each glass's atoms and volume at 0 K. The melts were cooled under a load, which was chosen to bring six trial glasses near their measured densities. So fast a quench leaves more disorder than a real glass has, and the composition may really crystallise or unmix.", "cells": 6, "density": {"method": "The volume that VASP's r²SCAN+rVV10 gave after the learned potential's quench.", "known_error": "It was about 4% under the measured density in 32 chalcogenide glasses and films.", "g_per_cm3": 5.36}, "thermal_conductivity": {"method": "Calculated by the harmonic theory of Allen and Feldman, in r²SCAN+rVV10 without spin, by our plane-wave PAW DFT code. That relaxed each cell's atoms again at its volume, to 0.003 eV/Å, and found its force constants by perturbation theory, at 300 eV and Γ. They were interpolated to 4×4×4 wavevectors, with the long-ranged forces of the Born charges. Those forces are left out in cells 1, 2, 4 and 5, where the filled and empty levels at that k-point, which may be a defect's, lie within 0.5 eV, and the levels there are smeared by 0.05 eV. A mode's diffusivity sums its couplings to the others by the heat flux, and we gave that sum's delta function a Gaussian's standard deviation of 0.27 to 0.29 meV, which is four spacings of the lower half of the modes. The modes have Bose–Einstein statistics, and the structure is frozen at every temperature. Anharmonicity, the long free paths of sound waves, any electrons' heat and a film's interfaces are left out.", "known_error": "It usually reads low, and it failed its check on changes. For about 35 chalcogenide glasses and films at room temperature, it gave a median of about 0.75 of the measured value, and 0.6 to 1.15 for eight in ten. Most bulk selenides read about 0.7, as did Ge₂Sb₂Te₅, the best-measured film, while one laboratory's films and two Te-rich glasses mostly read high. It followed the changes among bulk Ge–Ga–Se glasses, but among like tellurides it did worse than assuming none. Other temperatures are unchecked, and many such glasses soften or crystallise below 600 K.", "numerical_tests": "In tests on about ten chalcogenide cells, another k-point moved the value at 300 K by up to 4%, and the recommended 500 eV by about 1% at most. Leaving out the Born charges' forces lowered it by 2 to 6%. VASP's force constants, with our own sum, gave 7% more in one cell. Twice the atoms moved GeSe₂'s by −1 ± 3%.", "at_300_k_w_per_m_k": 0.127, "its_standard_error_over_the_cells": 0.002, "by_cell_at_300_k_w_per_m_k": {"1": 0.133, "2": 0.131, "3": 0.13, "4": 0.122, "5": 0.121, "6": 0.127}, "thermal_diffusivity_at_300_k_mm2_per_s": 0.109, "by_temperature_w_per_m_k": {"100 K": 0.121, "150 K": 0.125, "200 K": 0.126, "250 K": 0.127, "300 K": 0.127, "400 K": 0.128, "500 K": 0.128, "600 K": 0.128}}, "minimum_thermal_conductivity": {"method": "Cahill and Pohl's formula, for comparison, with the speeds of sound from Voigt's averages of VASP's r²SCAN+rVV10 elastic constants. For those a learned potential proposed how the ions follow a strain.", "known_error": "It reads high. For about 35 chalcogenides, the value at 300 K was a median 1.3 times the measured one, and 1.1 to 2.1 for eight in ten. Such cells' Young's moduli average about 14% under the measured ones, so the speeds are probably a little low.", "longitudinal_and_transverse_speeds_km_per_s": [2.22, 1.2], "at_300_k_w_per_m_k": 0.24, "at_high_temperature_w_per_m_k": 0.24}, "thermodynamics": {"method": "Our harmonic sums over the same r²SCAN+rVV10 modes of our DFT code, at constant volume.", "known_error": "They weren't checked against measurements. They leave out anharmonicity, expansion, the glass transition and the configurational entropy.", "heat_capacity_j_per_g_k": {"100 K": 0.177, "150 K": 0.199, "200 K": 0.209, "250 K": 0.214, "300 K": 0.217, "400 K": 0.22, "500 K": 0.222, "600 K": 0.223}, "vibrational_entropy_at_300_k_j_per_k_and_mole_of_atoms": 47.4, "zero_point_energy_mev_per_atom": 20.9}, "vibrations": {"method": "Our sums over the same harmonic r²SCAN+rVV10 modes and Allen–Feldman diffusivities of our DFT code, with the cells pooled. A participation ratio is 1 where all atoms share a mode's energy equally.", "known_error": "They weren't checked against measurements. In four cells of various glasses, VASP's wavenumbers agreed within about 5 cm⁻¹ (root mean square). So small a cell describes the lowest band poorly, and overstates a localised mode's participation ratio.", "columns": ["per cent of the modes", "their mean diffusivity in mm²/s", "per cent of the conductivity at 300 K", "their mean participation ratio at Γ", "per cent of the infrared intensity at Γ, by the Born charges of cells 3 and 6"], "by_wavenumber_per_cm": {"0 to 50": [23.2, 0.258, 56.4, 0.44, 12.8], "50 to 100": [33.5, 0.117, 36.9, 0.39, 30.4], "100 to 150": [16.0, 0.032, 4.7, 0.15, 22.6], "150 to 200": [12.0, 0.012, 1.3, 0.08, 14.5], "200 to 250": [9.8, 0.008, 0.7, 0.06, 14.4], "250 to 300": [1.6, 0.002, 0.0, 0.03, 1.2], "300 to 350": [2.3, 0.001, 0.0, 0.03, 1.2], "350 to 400": [0.7, 0.0, 0.0, 0.03, 1.3], "400 to 450": [1.1, 0.0, 0.0, 0.03, 1.5]}}, "run_times": ["r²SCAN+rVV10 relaxation, perturbation theory and Allen–Feldman sums in our DFT code, 4 runs (98 to 102 atoms): 671 to 3,482 s each on 16 vCPUs (AMD EPYC).", "r²SCAN+rVV10 relaxation, perturbation theory with a field and Allen–Feldman sums in our DFT code, 2 runs (98 to 102 atoms): 1,291 to 3,494 s each on 16 vCPUs (AMD EPYC)."]}